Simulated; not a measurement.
{"formula": "ScAl3", "space_group": "I4/mmm", "property": "Bader charges", "method": {"name": "r²SCAN, with Bader's analysis of the density", "program": "our DFT code", "known_error": "In our tests on over 100 crystals, our DFT code's and VASP's mean charges of an element differed by 0.01 e in the median, and by about 0.3 e at most, in perchlorates, where our DFT code's match a calculation with all the electrons."}, "notes": ["Sites are numbered by element in the order of the structure's list, and are given only where an element's atoms differ by 0.05 e or more.", "A Bader charge is not an oxidation state: in a salt it's usually smaller, and in an alloy it also counts how the atoms share the space.", "Our own script averages the atoms' charges, and gives any maximum of the density on a bond between two like atoms of a non-metal or metalloid to those atoms.", "Electrons between the atoms, as in an electride, count as an atom's unless the density has a maximum there."], "values": {"mean_charges_e": {"Sc": 1.29, "Al": -0.43}, "charges_of_unlike_sites_e": {"Al1": -0.5, "Al2": -0.41, "Al3": -0.37}, "mean_basin_volumes_Å3": {"Sc": 11.6, "Al": 19.2}}, "structure": {"cell": {"a": 4.024, "c": 17.122}, "sites": [["Sc", "4e", 0, 0, 0.1191], ["Al", "4c", 0, 0.5, 0], ["Al", "4d", 0, 0.5, 0.25], ["Al", "4e", 0, 0, 0.3743]], "relaxed_in": "r²SCAN", "starting_structure": "a calculated one from the Alexandria database"}, "ground_state": {"method": "r²SCAN", "program": "our DFT code", "energy_above_hull_meV_per_atom": 53, "magnetic_order": "none"}, "notes_on_the_results": {"notes": ["The remaining notes are on the crystal's structure and ground state.", "The crystal lies 53 meV per atom above another structure of this formula, one from the Materials Project in space group Pm-3m."]}, "run_times": {"this_property": ["Our DFT code, r²SCAN single point with Bader charges (8 atoms, 576 k-points): 12 s on 4 vCPUs (Intel Xeon)."]}}